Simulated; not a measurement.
{"formula": "Zr6FeSe2", "space_group": "Pnnm", "property": "Bader charges", "method": {"name": "r²SCAN, with Bader's analysis of the density", "program": "our DFT code", "known_error": "In our tests on over 100 crystals, our DFT code's and VASP's mean charges of an element differed by 0.01 e in the median, and by about 0.3 e at most, in perchlorates, where our DFT code's match a calculation with all the electrons."}, "notes": ["Sites are numbered by element in the order of the structure's list, and are given only where an element's atoms differ by 0.05 e or more.", "A Bader charge is not an oxidation state: in a salt it's usually smaller, and in an alloy it also counts how the atoms share the space.", "Our own script averages the atoms' charges, and gives any maximum of the density on a bond between two like atoms of a non-metal or metalloid to those atoms.", "Electrons between the atoms, as in an electride, count as an atom's unless the density has a maximum there.", "The remaining notes are on the crystal's structure and ground state.", "r²SCAN can give a metal moments that are too large, or that the real one lacks, and can choose the wrong order."], "caution": "The crystal's structure or ground state is in some doubt; see the notes after the results.", "values": {"mean_charges_e": {"Zr": 0.84, "Fe": -1.99, "Se": -1.53}, "charges_of_unlike_sites_e": {"Zr1": 0.48, "Zr2": 0.68, "Zr3": 1.14, "Zr4": 0.98, "Zr5": 0.74, "Zr6": 1.01}, "mean_basin_volumes_Å3": {"Zr": 18.6, "Fe": 22.4, "Se": 24.1}}, "structure": {"cell": {"a": 12.97, "b": 15.919, "c": 3.534}, "sites": [["Zr", "4g", 0.0247, 0.1046, 0], ["Zr", "4g", 0.0893, 0.578, 0], ["Zr", "4g", 0.3048, 0.7022, 0], ["Zr", "4g", 0.335, 0.4873, 0], ["Zr", "4g", 0.3827, 0.92, 0], ["Zr", "4g", 0.4094, 0.2453, 0], ["Fe", "4g", 0.2598, 0.0905, 0], ["Se", "4g", 0.0657, 0.2894, 0], ["Se", "4g", 0.1892, 0.8499, 0]], "relaxed_in": "r²SCAN", "starting_structure": "a calculated one from the Materials Project"}, "ground_state": {"method": "r²SCAN", "program": "our DFT code", "energy_above_hull_meV_per_atom": 10, "magnetic_order": "antiferromagnetic", "kind_of_order_is_decided_in_this_method": false}, "notes_on_the_results": {"notes": ["The remaining notes are on the crystal's structure and ground state.", "Learned potentials relaxed some other structures of this formula and put them higher, and DFT didn't calculate them, so one may still be lower.", "The magnetic order is undecided, since the lowest states are too close to rank with confidence."]}, "run_times": {"this_property": ["Our DFT code, r²SCAN single point with Bader charges (72 atoms, 64 k-points, spin-polarised): 19 min on 32 vCPUs (Intel Xeon)."]}}